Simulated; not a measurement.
{"formula": "TiIr", "space_group": "P4/mmm", "property": "electron–phonon coupling and superconductivity", "method": {"name": "An attempt at harmonic phonons and their coupling to the electrons by linear response in PBEsol, with spin–orbit coupling", "program": "dft", "known_error": "In our tests on 11 heavy superconductors it gave 0.4 to 3.4 times the measured transition temperatures, and typically 0.8 times."}, "notes": ["The second relaxation has no spin–orbit coupling.", "It's in PBEsol since we don't run r²SCAN's linear response with spin–orbit coupling.", "The remaining notes are on the crystal's structure and ground state.", "A real form can lie above another if it is made at high pressure or temperature. DFT can also misrank two forms, as r²SCAN puts rutile above anatase, and hcp Co above bcc."], "values": {"electron_phonon_coupling_lambda": null, "superconducting_temperature_K": null}, "structure": {"cell": {"a": 2.925, "c": 3.475}, "sites": [["Ti", "1a", 0, 0, 0], ["Ir", "1d", 0.5, 0.5, 0.5]], "relaxed_in": "r²SCAN", "starting_structure": "a measured one from the Crystallography Open Database"}, "ground_state": {"method": "r²SCAN", "program": "dft", "energy_above_hull_meV_per_atom": 24, "magnetic_order": "none"}, "notes_on_the_results": {"notes": ["No value is given. In PBEsol it has an imaginary harmonic phonon, of 11.8i meV at q = (0.17, 0.17, 0.5) in the reciprocal axes of the cell that is given. The crystal may distort, or be held by its atoms' own motion, or the functional may be wrong. In that phonon, Ti has 63% of the atoms' mean square displacement and Ir 37%. That displacement is 63% in the plane of a and b and 37% along c. Of the mean square motion between Ti and its nearest neighbours (Ir and Ti), 22% is along the bonds and the rest across them. For the linear response, the crystal was first relaxed again in PBEsol, where its volume is 1.8% smaller.", "The remaining notes are on the crystal's structure and ground state.", "The crystal lies 24 meV per atom above another structure of this formula, one from OQMD in space group Cmmm."]}, "run_times": {"this_property": ["PBEsol single point (2 atoms, 288 k-points): 4 s on 4 vCPUs (Intel Xeon).", "PBEsol relaxation, 2 runs (2 atoms): 8 s (2,880 k-points, 5 steps) and 14 s (7,220 k-points, 4 steps) on 4 vCPUs (AMD EPYC).", "PBEsol+SOC DFPT electron–phonon coupling with its ground state, Boltzmann resistivity and Eliashberg equations, stopped early after an imaginary phonon (2 atoms, 1,458 k-points, 54-point q-mesh): 1.9 min on 60 vCPUs (Intel Xeon).", "Together these used 1.9 vCPU-hours."]}}